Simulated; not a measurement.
{"formula": "Zr2PtGa2", "space_group": "C2/m", "property": "electric field gradients and quadrupole couplings", "method": {"name": "r²SCAN", "program": "dft", "known_error": "These runs use's own PAW data, which differ from the ground state's."}, "notes": ["The gradients are for atoms at rest. Vzz is the tensor's principal value of largest size. A coupling is the size of eQVzz/h, for the isotope's tabulated quadrupole moment Q (Stone, IAEA, INDC(NDS)-0833, 2021). A site's number counts its element's sites in the structure's order.", "Spin–orbit coupling is left out, which can move the gradients at and beside Pt. In our tests it moved some heavy elements' by next to nothing, and Bi's in Bi₂Se₃ by over half.", "We haven't compared a gradient at Pt with measurement, so the known error doesn't cover it."], "caution": "Some of these results are doubtful; see the notes after them.", "values": {"sites": {"Zr1": {"Vzz_1e21_V_per_m2": -5.1, "asymmetry": 0.49, "isotope": "91Zr", "quadrupole_coupling_size_MHz": 21.7, "highest_NQR_line_MHz": 6.24}, "Zr2": {"Vzz_1e21_V_per_m2": 3.38, "asymmetry": 0.86, "isotope": "91Zr", "quadrupole_coupling_size_MHz": 14.4, "highest_NQR_line_MHz": 3.9}, "Pt": {"Vzz_1e21_V_per_m2": 21.3, "asymmetry": 0.23, "Vzz_axis": "at 75° to its shortest bond (to Ga)"}, "Ga1": {"Vzz_1e21_V_per_m2": -4.46, "asymmetry": 0.89, "isotope": "69Ga", "quadrupole_coupling_size_MHz": 18.5, "highest_NQR_line_MHz": 10.4}, "Ga2": {"Vzz_1e21_V_per_m2": 2.75, "asymmetry": 0.27, "isotope": "69Ga", "quadrupole_coupling_size_MHz": 11.4, "highest_NQR_line_MHz": 5.75}}}, "structure": {"cell": {"a": 10.202, "b": 4.084, "c": 9.784, "beta": 116.03}, "sites": [["Zr", "4i", 0.0034, 0, 0.1789], ["Zr", "4i", 0.1824, 0, 0.6109], ["Pt", "4i", 0.285, 0, 0.1666], ["Ga", "4i", 0.3625, 0, 0.9454], ["Ga", "4i", 0.4619, 0, 0.6095]], "relaxed_in": "r²SCAN", "starting_structure": "a calculated one from the Alexandria database"}, "ground_state": {"method": "r²SCAN", "program": "dft", "energy_above_hull_meV_per_atom": 62, "magnetic_order": "none"}, "notes_on_the_results": {"notes": ["By Löwdin's projections in the DFT code, Pt's d orbitals hold 8.89 electrons, and dxy + dx²−y² − (dxz + dyz)/2 − dz² is −0.01, with z along the axis of Vzz. These counts move charge from anions to cations, so they compare only between sites with like neighbours, and to about 0.03 electron. A positive imbalance makes Vzz more positive, but uneven p orbitals, which aren't counted, often outweigh it.", "The gradient at Pt is what is left of large parts that cancel.", "At Zr1, Zr2, Ga1 and Ga2, a coarser mesh of k-points may change the gradient by up to a quarter, or by 0.04 × 10²¹ V/m² where it is small.", "Where the asymmetry is near 1, Vzz's sign and axis say little.", "The remaining notes are on the crystal's structure and ground state.", "Another structure of this formula, one from Alexandria in space group P4/mbm, lies 43 meV per atom below the crystal."]}, "run_times": {"this_property": ["r²SCAN single point with electric field gradients (10 atoms, 2,304 k-points): 82 s on 16 vCPUs (Intel Xeon).", "r²SCAN single point with electric field gradients on a coarser k-mesh as a check (10 atoms, 1,024 k-points): 52 s on 4 vCPUs (Intel Xeon).", "r²SCAN single point (10 atoms, 540 k-points): 12 s on 16 vCPUs (AMD EPYC).", "Together these used 29 vCPU-minutes."]}}